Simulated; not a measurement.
{"formula": "SnTe", "space_group": "Pnma", "property": "barrier to an ion's migration", "of": {"ion": "Te", "charge": -2, "mechanism": "vacancy", "path": "the easiest that leads in all three directions"}, "method": {"name": "r²SCAN+rVV10 in a supercell, on paths from nudged elastic bands in the learned potential PET-MAD", "program": "The DFT code, with UPET 0.3.1 and ASE 3.30 for the paths", "known_error": "For doubly charged ions in crystals without moments we have compared only four barriers with measurements, which plain r²SCAN missed by 0.1 to 0.3 eV, three of them too low."}, "notes": ["The barrier is the least energy, above the lowest form of one isolated vacancy, at which the hops that were found join into one network in three directions. The energy to make the vacancy, its binding to other defects, and zero-point motion are left out.", "The potential's own figures come from structures that the learned potential PET-MAD relaxed and DFT didn't. The potential was trained on r²SCAN, and has no notion of charge.", "The search follows a limited number of forms and hops, and can miss a lower path.", "Fixed settings of the search for hops, unless a run says otherwise: BFGS relaxes the defect's forms to 0.015 eV/Å or for 150 steps, whichever comes first. Each hop is first relaxed halfway along, in up to 5 of the roomiest ways past the atoms in between. Only hops that may bear on a barrier, and a few more, get a band, by one of those ways. Another way gets one only if its middle lies below that band's top, so a lower way can be missed. A band starts with 5 to 9 images between its ends, and has springs of 1 eV/Å² and the improved tangent. FIRE moves it to 0.3 eV/Å or for 25 steps, and then, with its top image climbing and looser limits for the others, to 0.04 eV/Å or for 80 steps. A band that passes a resting place is split there. A top image that hasn't settled is then moved on its own, by BFGS. A hop is given up if its ends relax to other places, if over 0.12 eV/Å is left on its top image, or if an atom jumps over 2.2 Å between images. In a larger cell BFGS relaxes each form and saddle to 0.01 eV/Å or for 110 steps, with a saddle kept from moving along its unstable mode, or along its band if none is found. It counts as lost there if its fastest atom's distance to one of its 4 nearest neighbours changes by over 0.3 Å. Any band still running 120 minutes into the search is stopped, and so is any relaxation at 180 minutes.", "Fixed settings of the denser bands in PET-MAD: up to 12 hops that still have no saddle, and may decide the easiest path or the barrier that was asked for, get such bands from two starts, and keep the lower. Those have 7 to 35 images between their ends, whatever number the run has set, and springs of 5 eV/Å². FIRE moves them whole for up to 250 steps, and only then do their top images climb, by BFGS. They are given up 220 minutes into the search, and in this potential the search's other two limits on time are 180 minutes longer than usual.", "Fixed settings of DFT's correction of a hop: it takes up to 10 quasi-Newton steps, which start from the potential's force constants and move no atom over 0.2 Å. They end once the next is predicted to change the energy by under 0.02 eV, or 0.06 after the last that is allowed, and that change is added. A saddle whose first forces reach 0.15 eV/Å (rms) is also tested by a step off it, if any step is left.", "The values leave out spin–orbit coupling."], "caution": "Some of these results are doubtful; see the notes after them.", "structure": {"cell": {"a": 12.256, "b": 4.429, "c": 4.748}, "sites": [["Sn", "4c", 0.12, 0.25, 0.0922], ["Te", "4c", 0.358, 0.25, 0.0112]], "relaxed_in": "r²SCAN+rVV10", "starting_structure": "a calculated one from the Open Quantum Materials Database"}, "values": {"barrier_in_all_three_directions_eV": 1.03, "hops_calculated_in_DFT": [{"between": "two Te sites", "length_Å": 4.19, "saddle_above_the_lowest_form_eV": 0.51}, {"between": "two Te sites", "length_Å": 4.13, "saddle_above_the_lowest_form_eV": 1.03}], "neighbours_of_the_moving_ion": {"at_the_limiting_saddle": "4 Sn at 2.98 to 3.19 Å and 2 Te at 4.01 Å", "nearest_other_atom_there": "Sn at 4.40 Å", "nearest_Sn_there_had_they_not_moved": "2.67 to 3.36 Å", "nearest_Sn_when_it_is_on_its_lattice_site": "3 at 2.94 to 2.99 Å"}, "by_the_learned_potential_alone": {"barrier_in_all_three_directions_without_size_correction_eV": null, "energies_along_the_limiting_hop_without_size_correction_eV": [0.0, 0.15, 0.56, 0.8, 0.9, 0.79, 0.58, 0.2, 0.02], "limiting_hop_bows_by_Å": 0.0}}, "ground_state": {"method": "r²SCAN+rVV10", "program": "dft", "energy_above_hull_meV_per_atom": 13, "magnetic_order": "none"}, "notes_on_the_results": {"notes": ["The supercell has 64 atoms and repeats every 13.0 Å, with the crystal's lattice held. The vacancy is made by removing Te²⁻, against a uniform background charge, so no polaron goes with it. The crystal's gap is too narrow to tell whether the vacancy keeps that charge, or passes some of it to the bands.", "The path passes a resting place that DFT didn't calculate, and that the potential, on a structure that it alone relaxed, puts within 0.21 eV of the lowest form. If DFT had it lower than that form, the barrier would be higher by the difference.", "The barrier isn't corrected for the strain between the defect and its periodic copies, which is often worth 0.1 eV. The potential's correction, from a cell of 320 atoms (23.5 Å), wasn't applied, since its energies shift there against each other by up to 0.33 eV, which is more than strain would explain, so the cell's size may matter more than usual. With the larger cell's energies, the potential's own barrier would go from 0.90 to 1.23 eV. No elastic band was run there, and its forms and saddles were only relaxed again, so one of them may have turned into another. By a sum over point charges, the charge's interaction with its copies makes the barrier too high by about 0.4 eV divided by the static permittivity, which wasn't calculated.", "On the potential's vacancy and saddle, r²SCAN+rVV10 found forces of 0.09 eV/Å (rms). Relaxing them in r²SCAN+rVV10 moved atoms by up to 0.15 Å. That took 1 step for the vacancy and 1 step for the saddle.", "Of 4 candidate hops, the potential has a finished band for each. With no correction for the cell's size, it has the limiting hop's top at 0.90 eV. The lowest hops that this calculation left to the potential are one of 4.43 Å along b, with its top at 1.28 eV; one of 4.75 Å along c, at 1.33 eV.", "The easiest path, which crosses the crystal in the bc plane, takes 0.51 eV with a size correction, by a calculation that rests partly on structures which only the potential relaxed.", "The potential's own barrier has no value, since the top of a hop that may decide the barrier changes from 0.90 to 1.23 eV between supercells of 64 and 320 atoms. Taken as they stand, its energies give 0.90 eV in this supercell. To the potential this lattice is squeezed, with a mean pressure of 0.7 GPa, which can shift its own values.", "In the supercell the potential has 0.67 eV for the saddle that limits its own easiest path, and on the same structures, with no atom moved, a second potential, PET-OMat, has 0.55 eV.", "The remaining notes are on the crystal's structure and ground state.", "The crystal lies 13 meV per atom above another structure of this formula, a measured one (COD 4031692) in space group Fm-3m.", "In r²SCAN+rVV10, a gap as narrow as this crystal's is often half the real one, or less."]}, "run_times": {"this_property": ["The learned potential PET-MAD, relaxations and nudged elastic bands for a vacancy's hops, then single points of the smaller cell in PET-OMat (63 atoms, at least 4 paths, minima and saddles relaxed again with 319 atoms): 5.9 min on 16 vCPUs (AMD EPYC).", "The learned potential PET-MAD, finite-difference Hessian to precondition DFT's steps, 3 runs (63 atoms): 44 s to 2.0 min each on 4 vCPUs (AMD EPYC), summing to 4.5 min.", "r²SCAN+rVV10 single point, 6 runs (63 atoms, 4 k-points, charged cell): 23 to 27 s each on 16 vCPUs (AMD EPYC), summing to 2.5 min.", "Together these used 2.6 vCPU-hours."]}}